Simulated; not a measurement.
{"formula": "PbZnMnF6", "space_group": "P-31c", "property": "magnetic ordering temperature, exchange couplings and magnons", "method": {"name": "r²SCAN+U (U = 1.7 eV on Mn) fit to collinear orders' energies, with a classical Monte Carlo", "program": "The DFT code and UppASD 6.0.2", "known_error": "On oxides and fluorides with a U it was mostly too low, and came within a quarter of the measured ordering temperature for 7 of 9 in our first test but only 1 of 11 in a second, where it gave 0.1 to 2 times the measured one, and it was far too high for a ferromagnetic iodide."}, "notes": ["These values belong to the calculated collinear order, which may well not be the real one, and another order would have others.", "The couplings are from the energies of collinear orders, with the relaxed crystal held. 10 runs were made, in cells of up to 36 atoms. The k-meshes have 20 to 48 points.", "The model leaves out anisotropy, which can hold a collinear order against a small gain.", "The Curie–Weiss temperature is much rougher than an ordering temperature, and can have the wrong sign where couplings compete.", "A coupling's neighbours are the number of such pairs that an atom of its first site has, on average.", "With the same couplings, quantum spins S would have mean-field and Curie–Weiss temperatures (S + 1)/S times as large as these classical ones.", "With a U the couplings and magnons may still be too strong. Classical spins order too low, which can hide that in the temperature.", "The values leave out spin–orbit coupling.", "The remaining notes are on the crystal's structure and ground state.", "In our tests on five chlorides and bromides, the gap in r²SCAN with a U was up to 1.5 eV too narrow. We have tested no fluoride, whose gap may be several eV too narrow.", "With spin–orbit coupling a gap in r²SCAN+U is usually too narrow, so it needn't be nearer the real one than the gap without.", "r²SCAN+U can choose the wrong magnetic order, or give one to a crystal that really has none."], "caution": "Some of these results are doubtful; see the notes after them.", "structure": {"cell": {"a": 5.47, "c": 10.389}, "sites": [["Pb", "2b", 0, 0, 0], ["Zn", "2c", "1/3", "2/3", 0.25], ["Mn", "2d", "2/3", "1/3", 0.25], ["F", "12i", 0.0116, 0.3695, 0.1422]], "relaxed_in": "r²SCAN+U (U = 1.7 eV on Mn)", "starting_structure": "a calculated one from the Alexandria database"}, "values": {"curie_temperature_K": null, "mean_field_temperature_K": null, "curie_weiss_temperature_K": 0.62, "model_keeps_the_order": false, "magnon_bandwidth_meV": null, "mean_spins_with_what_they_induce_μB": {"Mn": 5.0}, "chief_couplings": [{"pair": "Mn–Mn", "distance_Å": 5.47, "neighbours": 6, "J_meV": 0.03}, {"pair": "Mn–Mn", "distance_Å": 6.08, "neighbours": 6, "J_meV": 0.02}, {"pair": "Mn–Mn", "distance_Å": 8.18, "neighbours": 6, "J_meV": -0.02}]}, "ground_state": {"method": "r²SCAN+U", "program": "dft", "energy_above_hull_meV_per_atom": 22, "magnetic_order": "ferromagnetic", "kind_of_order_is_decided_in_this_method": false}, "notes_on_the_results": {"notes": ["They are fitted to E = −Σ J e·e over pairs of unit vectors, so a positive J favours parallel spins. There are 3 couplings, out to 8.2 Å, which take in those of longer bonds. The fit misses the energies by 0.00 meV per spin, where those energies span 0.20 meV per spin.", "All of one atom's couplings add up to: Mn +0.16 meV.", "Cooled in UppASD, the model ends in another collinear order, 0.01 meV per spin below this order. That gain is 7.6% of the cooled state's energy. In that state the Mn–Mn pairs at 6.08 Å that are parallel in this order have a mean cosine of −1.00, and the Mn–Mn pairs at 8.18 Å that are parallel in this order have a mean cosine of −1.00.", "In a classical Monte Carlo (UppASD) the cooled state orders at 0.37 K, against 0.67 K in mean field. Since that state isn't the collinear order that was calculated, neither of its temperatures is given as a value. In one direction its order has next to no stiffness, since its layers or chains are hardly coupled or since couplings cancel, and a lone layer or chain of such spins never quite orders. So the Monte Carlo's figure is only an estimate: the temperature at which the order spreads across the finite sample that was simulated, or across one of its layers. Whether and where the real crystal orders would depend on its anisotropy and on quantum fluctuations, which are left out.", "The remaining notes are on the crystal's structure and ground state.", "The magnetic order is undecided, since the lowest states are too close to rank with confidence.", "The gap depends on the order: in r²SCAN+U and on the same k-points, another state, with opposed spins and no net moment, has a gap that is 0.18 eV wider."]}, "run_times": {"this_property": ["r²SCAN+U single point, 2 runs (18 atoms, 48 k-points, spin-polarised): 7 to 10 s each on 4 vCPUs (AMD EPYC).", "r²SCAN+U single point, 8 runs (36 atoms, spin-polarised): from 11 s to 32 s (both of those: 20 k-points) on 16 vCPUs (Intel Xeon), summing to 2.5 min.", "UppASD, classical Heisenberg Monte Carlo temperature scan with the model's ground state (2 spins and 18 couplings per cell, supercells of some thousands of spins): 31 s on 16 vCPUs (AMD EPYC).", "Together these used 49 vCPU-minutes."]}}